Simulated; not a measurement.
{"formula": "Ba2VO(PO4)2", "space_group": "C2/c", "property": "lattice thermal conductivity", "of": {"temperature_K": 300}, "method": {"name": "the phonons' Boltzmann equation with three-phonon, four-phonon and isotope scattering but none by spins, and wave-like tunnelling between branches, on forces from r²SCAN+U", "program": "The DFT code, phono3py 4.13 and FourPhonon 1.3, with our own scripts for the force constants", "known_error": "In our test of r²SCAN near 300 K on 7 crystals with such strongly damped phonons, it was typically a factor of 1.4 from the measured value, and mostly too low. None of those was a metal or a magnet, or held hydrogen."}, "notes": ["The conductivity is a mean over directions, for the perfect lattice as it is at 0 K, whether or not that survives to this temperature.", "The force constants were fitted to the forces in 70 randomly displaced supercells, with Born charges found by perturbation theory with PBEsol+U, on the crystal as relaxed in that, with a U of 2.4 eV on V.", "The forces are those of the ferromagnetic state that was calculated, at 0 K. Heat that the spins carry is left out, and so is their scattering of phonons. That scattering would lower the lattice's part, above all where the spins are disordered. In our test at 300 K, MnF₂, MnO and MnTe, and NiO and Fe₂O₃ with a U, came out at 0.7 to 1.4 times their measured conductivities, but Cr₂O₃ at 3.4 times.", "The strongest bonds set the cubic forces' share, which says little of a loosely held atom.", "The carriers' medians are weighted by the heat that each mode carries, and that of the free path needn't be the product of the other two. These medians follow whichever modes still carry the heat, so more scattering can raise them.", "The carriers' speed along a direction is only its part that way, and the figures that name no direction are of the mean.", "Branches are counted from the lowest at each wavevector.", "The phonons' mesh has 210 wavevectors, and a listed mode's share of the heat is that of all its equivalent wavevectors together. The modes nearest Γ also stand for the longer waves that the mesh misses, so their shares, and those of the lowest frequencies, depend on the mesh. The four-phonon rates are sampled at random, so the lifetime and share of a mode that is scattered mostly that way can be far off.", "Tunnelling between branches is in the conductivity, and is left out of the shares of the heat and of the medians.", "The heat capacity and the diffusivity too are the vibrations' alone.", "Wavevectors q are in the reciprocal axes of the conventional cell.", "The remaining notes are on the crystal's structure and ground state.", "A measured crystal that otherwise matches it is reported with a distortion to a lower symmetry, which the calculated one lacks.", "r²SCAN+U can choose the wrong magnetic order, or give one to a crystal that really has none.", "A U can give moments to a compound with one d electron that really has none, as it does the metal SrVO₃, and VO₂, whose ions really pair."], "caution": "Some of these results are doubtful; see the notes after them.", "values": {"conductivity_W_per_m_K": 1.2, "conductivity_by_axis_W_per_m_K": {"a": 1.2, "b": 0.8, "c": 1.6}, "principal_conductivities_W_per_m_K": [0.8, 1.0, 1.7], "isotopically_pure_conductivity_W_per_m_K": 1.2, "conductivity_in_100_nm_grains_W_per_m_K": 1.0, "conductivity_by_axis_within_one_100_nm_grain_W_per_m_K": {"a": 1.1, "b": 0.72, "c": 1.5}, "frequency_below_which_heat_is_carried_in_100_nm_grains_cm-1": {"50%": 59, "90%": 431}, "percent_of_heat_by_the_lowest_three_branches_in_100_nm_grains": 45, "lattice_thermal_diffusivity_mm2_per_s": 0.63, "isochoric_heat_capacity_MJ_per_m3_K": 1.87, "heat_carriers": {"median_free_path_nm": 5.6, "median_speed_km_per_s": 2.2, "median_lifetime_ps": 2.6, "percent_of_heat_capacity_that_carries_half_the_heat": 0.92}, "heat_carriers_along_the_best_direction": {"median_speed_km_per_s": 1.9, "median_lifetime_ps": 1.2, "percent_of_heat_capacity_that_carries_half_the_heat": 1.8}, "heat_carriers_along_the_worst_direction": {"median_speed_km_per_s": 1.7, "median_lifetime_ps": 3.9, "percent_of_heat_capacity_that_carries_half_the_heat": 0.31}, "frequency_below_which_heat_is_carried_cm-1": {"50%": 49, "90%": 398}, "percent_of_heat_by_frequency_cm-1": {"0 to 50": 53, "50 to 100": 15, "100 to 150": 5, "150 to 200": 2, "200 to 250": 5, "250 to 300": 4, "300 to 350": 1, "350 to 400": 5, "400 to 450": 2, "450 to 500": 4, "over 500": 4}, "percent_of_heat_by_branch": {"1": 17, "2": 21, "3": 13, "4": 9, "5": 1, "6": 1, "7 to 84": 39}, "modes_that_carry_the_most_heat": [{"branch": 4, "at": "q = (1/3, 0, −1/5)", "equivalent_wavevectors": 2, "frequency_cm-1": 47, "speed_km_per_s": 5.3, "lifetime_ps": 11, "percent_of_heat": 5.8}, {"branch": 2, "at": "q = (1/3, 0, 0)", "equivalent_wavevectors": 2, "frequency_cm-1": 19, "speed_km_per_s": 2.9, "lifetime_ps": 28, "percent_of_heat": 4.0}, {"branch": 2, "at": "q = (0, 0, 1/5)", "equivalent_wavevectors": 2, "frequency_cm-1": 23, "speed_km_per_s": 3.1, "lifetime_ps": 20, "percent_of_heat": 3.5}, {"branch": 3, "at": "q = (1/3, 0, 0)", "equivalent_wavevectors": 2, "frequency_cm-1": 35, "speed_km_per_s": 5.0, "lifetime_ps": 8.0, "percent_of_heat": 3.3}, {"branch": 3, "at": "q = (0, 0, 1/5)", "equivalent_wavevectors": 2, "frequency_cm-1": 36, "speed_km_per_s": 4.6, "lifetime_ps": 7.1, "percent_of_heat": 2.7}, {"branch": 1, "at": "q = (0, 1/7, 1/5)", "equivalent_wavevectors": 4, "frequency_cm-1": 28, "speed_km_per_s": 2.1, "lifetime_ps": 15, "percent_of_heat": 2.4}, {"branch": 3, "at": "q = (0, 1/7, 0)", "equivalent_wavevectors": 2, "frequency_cm-1": 39, "speed_km_per_s": 4.0, "lifetime_ps": 6.1, "percent_of_heat": 2.3}, {"branch": 3, "at": "q = (1/3, 1/7, 0)", "equivalent_wavevectors": 4, "frequency_cm-1": 49, "speed_km_per_s": 4.0, "lifetime_ps": 3.9, "percent_of_heat": 2.2}], "heat_capacity_weighted_anharmonic_linewidth_percent_of_frequency": 4.4, "cubic_forces_at_classical_thermal_displacements_percent_of_harmonic": 14, "four_phonon_percent_of_heat_carrying_phonons_scattering": 19, "tunnelling_percent_of_conductivity": 28}, "structure": {"cell": {"a": 17.633, "b": 5.483, "c": 9.453, "beta": 110.28}, "sites": [["Ba", "8f", 0.1628, 0.0183, 0.3271], ["V", "4e", 0, 0.5655, 0.25], ["P", "8f", 0.1306, 0.4688, 0.5743], ["O", "4e", 0, 0.8626, 0.25], ["O", "8f", 0.0556, 0.401, 0.4351], ["O", "8f", 0.1037, 0.4868, 0.7149], ["O", "8f", 0.1694, 0.29, 0.0582], ["O", "8f", 0.1909, 0.2572, 0.6016]], "relaxed_in": "r²SCAN+U (U = 1 eV on V)", "starting_structure": "a calculated one from the Materials Project"}, "ground_state": {"method": "r²SCAN+U", "program": "dft", "energy_above_hull_meV_per_atom": 0, "magnetic_order": "ferromagnetic", "kind_of_order_is_decided_in_this_method": false}, "notes_on_the_results": {"notes": ["The direction of the lowest principal value lies along b.", "The conductivity would be 20% higher without four-phonon scattering, and unchanged in the relaxation-time approximation.", "Our own correction for the longest sound waves, which phono3py's mesh samples poorly, gives 12% of the conductivity.", "The grains' walls are taken to scatter every phonon. The conductivity in grains includes 0.33 W/(m K) of tunnelling, which was calculated again with the walls' scattering added to the modes' widths. The values by axis within one grain include tunnelling.", "Tunnelling isn't calculated again for the mean values without four-phonon scattering and with one isotope of each element, but is held at 0.33 W/(m K).", "By the fitted force constants, the lowest optical mode at Γ is 42 cm⁻¹, with 72% of its kinetic energy on Ba and 19% on O; and the lowest mode of the waves that double the cell, at the zone-boundary point q = (1, 0, 0), is 35 cm⁻¹, moving the atoms mostly along b, with 47% of its kinetic energy on Ba, 30% on O and 14% on P. Under 40 cm⁻¹ the fit can be off by tens of cm⁻¹, and can hide a weak instability. A mode can be low because its atoms are heavy, so these shares needn't show which atom is held most loosely.", "At 300 K its phonons are strongly damped. Heat then also shifts their frequencies, which is left out, and can change the value by a third or more.", "A separate calculation of its harmonic spectrum, by frozen waves, found no imaginary mode at its own wavevectors.", "The remaining notes are on the crystal's structure and ground state.", "The magnetic order is undecided, since the lowest states are too close to rank with confidence."]}, "run_times": {"this_property": ["Drawing of randomly displaced supercells: 4 s on 4 vCPUs (AMD EPYC).", "r²SCAN+U single point, 74 runs (spin-polarised): from 22 s (140 atoms, 1 k-point) to 82 s (140 atoms, 4 k-points) on 16 vCPUs (AMD EPYC), summing to 53 min.", "PBEsol+U single point, 2 runs (28 atoms, 24 k-points, spin-polarised): 18 to 19 s each on 4 vCPUs (AMD EPYC).", "PBEsol+U single point (28 atoms, 108 k-points, spin-polarised): 22 s on 16 vCPUs (AMD EPYC).", "PBEsol+U search for the lowest filling of the orbitals (28 atoms, 9 k-points, spin-polarised, light settings): 11 s on 4 vCPUs (AMD EPYC).", "PBEsol+U relaxation (28 atoms, 24 k-points, spin-polarised, 7 steps): 18 s on 16 vCPUs (AMD EPYC).", "PBEsol+U single point with band energies, 2 runs (28 atoms, 108 k-points, spin-polarised): 29 s (bands at 25 k-points) and 41 s (bands at 66 k-points) on 16 vCPUs (AMD EPYC).", "PBEsol+U DFPT permittivity and Born charges with their ground state (28 atoms, 36 k-points, further k-points of its own for the field's response, spin-polarised): 85 s on 16 vCPUs (AMD EPYC).", "phono3py and FourPhonon, phonon Boltzmann transport with three-phonon scattering and randomly sampled four-phonon processes, after a fit of force constants to given forces (28 atoms, 210 three-phonon q-points): 12 min on 16 vCPUs (AMD EPYC).", "Together these used 18 vCPU-hours."]}}